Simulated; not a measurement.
{"formula": "Bi3SnSe6", "space_group": "P2_1/m", "property": "Bader charges", "method": {"name": "r²SCAN+rVV10, with Bader's analysis of the density", "program": "our DFT code", "known_error": "In our tests on over 100 crystals, our DFT code's and VASP's mean charges of an element differed by 0.01 e in the median, and by about 0.3 e at most, in perchlorates, where our DFT code's match a calculation with all the electrons."}, "notes": ["Sites are numbered by element in the order of the structure's list, and are given only where an element's atoms differ by 0.05 e or more.", "A Bader charge is not an oxidation state: in a salt it's usually smaller, and in an alloy it also counts how the atoms share the space.", "Our own script averages the atoms' charges, and gives any maximum of the density on a bond between two like atoms of a non-metal or metalloid to those atoms.", "Electrons between the atoms, as in an electride, count as an atom's unless the density has a maximum there.", "The values leave out spin–orbit coupling."], "values": {"mean_charges_e": {"Bi": 1.12, "Sn": 1.06, "Se": -0.73}, "charges_of_unlike_sites_e": {"Bi1": 1.06, "Bi2": 1.13, "Bi3": 1.16, "Se1": -0.72, "Se2": -0.69, "Se3": -0.78, "Se4": -0.8, "Se5": -0.72, "Se6": -0.69}, "mean_basin_volumes_Å3": {"Bi": 24.4, "Sn": 23.1, "Se": 32.6}}, "structure": {"cell": {"a": 12.259, "b": 4.028, "c": 12.46, "beta": 108.62}, "sites": [["Bi", "2e", 0.0414, 0.25, 0.3283], ["Bi", "2e", 0.4253, 0.25, 0.8452], ["Bi", "2e", 0.6569, 0.25, 0.5673], ["Sn", "2e", 0.8056, 0.25, 0.0354], ["Se", "2e", 0.038, 0.25, 0.8901], ["Se", "2e", 0.2334, 0.25, 0.2616], ["Se", "2e", 0.3838, 0.25, 0.0612], ["Se", "2e", 0.4374, 0.25, 0.6107], ["Se", "2e", 0.7476, 0.25, 0.2251], ["Se", "2e", 0.8735, 0.25, 0.5115]], "relaxed_in": "r²SCAN+rVV10", "starting_structure": "a calculated one from the Alexandria database"}, "ground_state": {"method": "r²SCAN+rVV10", "program": "our DFT code", "energy_above_hull_meV_per_atom": 79, "magnetic_order": "none"}, "run_times": {"this_property": ["Our DFT code, r²SCAN+rVV10 single point with Bader charges (20 atoms, 144 k-points): 57 s on 16 vCPUs (AMD EPYC)."]}}